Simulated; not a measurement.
{"formula": "ScHfRhCu", "space_group": "F-43m", "property": "plasma frequency and Fermi velocity", "method": {"name": "r²SCAN", "program": "The DFT code and BoltzTraP2 26.3.1", "known_error": "In our tests on 28 metals, its plasma frequencies missed the measured ones by 13% in the median and were mostly too high, most of all in the magnets Fe and FeSn, at 1.7 and 2.6 times the measured."}, "notes": ["BoltzTraP2 interpolated the bands from 104 irreducible k-points. The sums over the Fermi surface are at 300 K, without spin–orbit coupling. The plasma frequency is Drude's, unscreened. All electrons are taken to have one mean free path λ, which isn't calculated. Correlations that make electrons heavier are left out."], "values": {"plasma_frequency_eV": 5.04, "rms_fermi_velocity_1e5_m_per_s": 5.1, "resistivity_times_mean_free_path_1e-16_ohm_m2": 10.3}, "structure": {"cell": {"a": 6.469}, "sites": [["Sc", "4a", 0, 0, 0], ["Hf", "4b", 0.5, 0.5, 0.5], ["Rh", "4c", 0.25, 0.25, 0.25], ["Cu", "4d", 0.75, 0.75, 0.75]], "relaxed_in": "r²SCAN", "starting_structure": "a calculated one from the Alexandria database"}, "ground_state": {"method": "r²SCAN", "program": "dft", "energy_above_hull_meV_per_atom": 50, "magnetic_order": "none"}, "notes_on_the_results": {"notes": ["On their own k-mesh, these sums have 0.63 states per eV and atom at the Fermi level."]}, "run_times": {"this_property": ["r²SCAN single point with band energies, 3 runs (4 atoms, 9×9×9 k-mesh): from 8 s (bands at 47 k-points) to 26 s (bands at 320 k-points) on 4 vCPUs (AMD EPYC), summing to 43 s.", "BoltzTraP2, band interpolation and Boltzmann transport, 2 runs (4 atoms, 4 bands): 7 s (47 irreducible k-points) and 9 s (104 irreducible k-points) on 4 vCPUs (AMD EPYC).", "Together these used 3.9 vCPU-minutes."]}}